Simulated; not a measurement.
{"material": "amorphous Ta₉₂Zr₈ oxide", "family": "amorphous high-κ oxides", "design": {"base": "Ta", "second": "Zr", "second_percent": 8, "third": null, "third_percent": 0, "fourth": null, "fourth_percent": 0, "nitrogen": 0}, "nominal_atomic_percent": {"O": 71.1, "Ta": 26.59, "Zr": 2.31}, "method": "The learned potential PET-MAD-S 1.6 cooled 6 melts of about 98 atoms (starting temperature 3900 to 4400 K) at 85 to 97 K/ps, with its pressure corrected to DFT's, to 45% of their starting temperature, and then to 300 K in a few ps. r²SCAN+rVV10 then relaxed each glass's atoms and volume at 0 K. Springs kept the hot anions from pairing. So fast a quench leaves more disorder than a real glass has, and the composition may really crystallise or unmix. VASP then calculated the cells in r²SCAN+rVV10 at one k-point, without spin. A cell counts as relaxed if no force is over 0.15 eV/Å. A learned potential proposes how the ions follow a strain or a field, and directions in which it slides are pinned. That can leave one cell's modulus a fifth too high. The moduli are Voigt's averages, an upper bound. Neighbours are counted within 1.32 times the cation's usual distance to its three nearest anions, and their means are over the cations. The mean bond length averages each kind of bond's median. The formation energy is from the elements' crystals and molecules, whose runs had their own cutoff and k-meshes, with no correction. The electrons' responses are plain r²SCAN's. The spectrum is of independent electrons on a finer mesh, with the empty bands raised by HSE06's shift. Tauc's line is fitted where α is 30,000 to 200,000 per cm, and no gap is given where it ends well below the cells' lowest transitions. The index is at 633 nm, from ε∞ in a finite field, with that spectrum's dispersion.", "check_against_measurements": {"summary": "Against measurements on dense films and bulk glasses of oxides and oxynitrides, this method's mean error, and its root-mean-square error in a change, were: density 1% low and 5% (45 cases); Young's modulus 18% low and 21% (29 cases); index 1% high and 3% (34 cases); dielectric constant κ 3% low and 37% (76 cases); Tauc gap 13% low and 23% (31 cases, and 1 with no value). Over amorphous materials of all sorts, they were 1% high and 2% for 50 bond lengths, and 1% high and 13% for 53 coordination numbers. No formation energy or thermal conductivity was compared.", "properties": {"density": {"bar": "met", "least_change_taken_as_resolved": "12%"}, "Young's modulus": {"bar": "missed, with an error in a change of 21% (23% among films), against a bar of 11% and 64% for predicting no change", "least_change_taken_as_resolved": "26%"}, "refractive index": {"bar": "missed, with an error in a change of 4.1% among films, against a bar of 3.5% and 19% for predicting no change", "least_change_taken_as_resolved": "7%"}, "dielectric constant κ": {"bar": "missed, with an error in a change of 37% (45% among films), against a bar of 15% and 90% for predicting no change", "least_change_taken_as_resolved": "57%"}, "Tauc gap": {"bar": "missed, with an error in a change of 23%, against a bar of 9% and 39% for predicting no change", "least_change_taken_as_resolved": "26%"}, "mean bond length": {"bar": "missed, with an error in a change of 2.7% among films, against a bar of 2% and 22% for predicting no change", "least_change_taken_as_resolved": "4%"}, "mean coordination number": {"bar": "missed, with an error in a change of 13% (15% among films), against a bar of 10% and 69% for predicting no change", "least_change_taken_as_resolved": "17%"}}}, "density_g_per_cm3": {"mean": 7.439, "standard_error": 0.136, "cells": 6}, "youngs_modulus_gpa": {"mean": 94.77, "standard_error": 6.327, "cells": 5}, "refractive_index": {"mean": 2.098, "standard_error": 0.021, "cells": 4}, "static_dielectric_constant": {"mean": 19.132, "standard_error": 0.969, "cells": 4}, "tauc_gap_ev": {"mean": 4.687, "standard_error": 0.026, "cells": 4}, "mean_coordination": {"mean": 5.747, "standard_error": 0.081, "cells": 6}, "mean_bond_length_angstrom": {"mean": 1.971, "standard_error": 0.008, "cells": 6}, "formation_energy_ev_per_atom": {"mean": -3.066, "standard_error": 0.007, "cells": 6}, "reuss_lower_bound_on_youngs_modulus_gpa": 87.486, "neighbours": {"O": {"Ta": {"number": 2.134, "median_distance_angstrom": 1.959}, "Zr": {"number": 0.203, "median_distance_angstrom": 2.094}}, "Ta": {"O": {"number": 5.718, "median_distance_angstrom": 1.959}}, "Zr": {"O": {"number": 6.071, "median_distance_angstrom": 2.094}}}, "spectrum": {"note": "Near and below the gap it includes the defect states that so fast a quench leaves.", "photon_energy_ev": [3.7, 4.2, 4.7, 5.2, 5.7, 6.2, 6.7, 7.2, 7.7], "epsilon_2": [0.0, 0.0, 0.046, 0.862, 2.911, 4.904, 5.619, 5.461, 5.075]}, "notes_on_the_results": {"remarks": ["Cell 5 gave no elastic constants. They came out unstable, which this method's noise can cause.", "HSE06's highest filled and lowest empty levels at Γ, which may be a defect's, lie 4.88, 4.71, 4.60, 4.60 eV apart in the cells. It puts the six levels on each side of the gap 1.06 eV further apart, on average, than r²SCAN does.", "Tauc's line is fitted to the cells' mean r²SCAN spectrum of independent electrons, raised by that much, where α is 30,000 to 200,000 cm⁻¹. α first reaches 10,000 cm⁻¹ at 4.85 eV and 100,000 cm⁻¹ at 5.25 eV.", "The cells' own indices are 2.041, 2.130, 2.086, 2.132, and those cells' mean density is 7.264 g/cm³."]}, "run_times": ["melt and quench on the learned potential PET-MAD-S 1.6 (with VASP's single points, to correct its pressure), 6 runs (97 to 100 atoms): 4,914 to 7,905 s each on 4 vCPUs (AMD EPYC, Intel Xeon).", "r²SCAN+rVV10 relaxation in VASP, 6 runs (97 to 100 atoms): 550 to 2,264 s each on 16 vCPUs (AMD EPYC, Intel Xeon).", "r²SCAN response to a field in VASP, 4 runs (97 to 100 atoms): 1,869 to 3,613 s each on 16 vCPUs (AMD EPYC).", "r²SCAN+rVV10 force constants in VASP, 4 runs (97 to 100 atoms): 549 to 1,031 s each on 16 vCPUs (AMD EPYC).", "r²SCAN+rVV10 elastic constants in VASP, 5 runs (97 to 100 atoms): 1,117 to 1,429 s each on 16 vCPUs (AMD EPYC).", "HSE06 levels in VASP, 4 runs (97 to 100 atoms): 266 to 379 s each on 16 vCPUs (AMD EPYC, Intel Xeon).", "r²SCAN optical spectrum in VASP, 4 runs (97 to 100 atoms): 595 to 1,040 s each on 16 vCPUs (AMD EPYC, Intel Xeon).", "r²SCAN response to a field in VASP (again, by damped steps, as the Born charges had missed their sum rule) (97 atoms): 4,244 s on 16 vCPUs (AMD EPYC).", "r²SCAN+rVV10 elastic constants in VASP, with no result: 878 s on 16 vCPUs (AMD EPYC)."]}